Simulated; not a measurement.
{"formula": "Sc3CoSi2", "space_group": "Pnma", "property": "relaxed structure and formation energy", "method": {"name": "r²SCAN", "program": "dft", "known_error": "On magnetic metals in our tests, it missed measured formation enthalpies by 0.08 eV per atom and volumes by 2% on average. Its competing phases and elements may have used any of our builds. Put on one zero, their energies agreed within 0.13 meV per atom in nine of ten, but about one magnetic run in fifty ended in another state."}, "notes": ["A learned potential took the relaxation's first steps, and DFT finished it. No distortion of lower symmetry was looked for, except any that an order of spins or orbitals brings, so the crystal may be unstable against one.", "The hull is built from a list of measured and predicted phases of these elements, in the same method. Most of those were relaxed by a learned potential and then loosely by DFT, which in a few left the potential's cell as it was.", "In our tests the cohesive energies of 22 transition metals missed by 0.4 eV per atom on average, and a compound carries its elements' errors in proportion.", "The states at the Fermi level are averaged over about 0.1 eV.", "A label such as Sc1 counts that element's sites, in the structure's order.", "The formation energy is relative to hcp Sc (ferromagnetic in r²SCAN, unlike the real metal; the moments lower that metal by about 40 meV per Sc atom), ferromagnetic fcc Co (lower in r²SCAN than its usual form) and diamond Si.", "Our list of phases has no other structure of this formula, so none was compared.", "r²SCAN puts the magnetic metals Cr, Fe and Co too low in energy beside many of their compounds, so one that has been made can seem unstable, most of all where that element is among its competing phases. In our tests, the formation energies of CoSb, Co₂P, Zr₂Co, HfCo₂, FeGe, FeSi and Cr₃Si lay about 0.1 to 0.2 eV per atom above measured ones, but those of Pt's alloys with Cr or Fe (CrPt₃, FePt, FePt₃ and Fe₃Pt) lay about as far below.", "r²SCAN can give a metal moments that are too large, or that the real one lacks, and can choose the wrong order."], "caution": "Some of these results are doubtful; see the notes after them.", "structure": {"cell": {"a": 10.698, "b": 4.019, "c": 9.908}, "sites": [["Sc", "4c", 0.0516, 0.25, 0.1324], ["Sc", "4c", 0.2266, 0.25, 0.8058], ["Sc", "4c", 0.3668, 0.25, 0.0701], ["Co", "4c", 0.1223, 0.25, 0.3821], ["Si", "4c", 0.3112, 0.25, 0.5039], ["Si", "4c", 0.4868, 0.25, 0.8266]], "relaxed_in": "r²SCAN", "before_relaxation": {"source": "a calculated one from the Alexandria database", "space_group": "Pnma", "cell": {"a": 10.716, "b": 3.972, "c": 10.095}, "sites": [["Sc", "4c", 0.054, 0.25, 0.127], ["Sc", "4c", 0.2236, 0.25, 0.8008], ["Sc", "4c", 0.3743, 0.25, 0.0637], ["Co", "4c", 0.126, 0.25, 0.3694], ["Si", "4c", 0.3074, 0.25, 0.5001], ["Si", "4c", 0.4838, 0.25, 0.8177]]}}, "values": {"formation_energy_eV_per_atom": -0.704, "energy_above_hull_meV_per_atom": 62, "cohesive_energy_eV_per_atom": 5.06, "band_gap_eV": 0.0, "states_at_fermi_level_per_eV_per_atom": 0.48, "unenhanced_sommerfeld_coefficient_mJ_per_K2_per_mol_of_atoms": 1.13, "density_g_per_cm3": 3.9, "volume_Å3_per_atom": 17.75, "magnetic_order": "ferrimagnetic", "kind_of_order_is_decided_in_this_method": false, "net_moment_μB_per_formula_unit": 0.17, "dimensions_of_bonding": 3, "is_polar": false, "nearest_neighbours_Å": {"Co–Si": 2.35, "Sc–Co": 2.59, "Sc–Si": 2.73}, "neighbours": {"Sc1": "1 Co at 2.59 Å, 5 Si (2 at 2.80, 2 at 2.81 and 1 at 2.90 Å) and 9 Sc at 3.43 to 3.74 Å", "Sc2": "2 Co at 2.69 Å, 5 Si at 2.79 to 3.13 Å and 8 Sc at 3.02 to 3.74 Å", "Sc3": "5 Si (1 at 2.73, 2 at 2.75 and 2 at 2.85 Å), 3 Co (2 at 2.74 and 1 at 2.77 Å) and 5 Sc at 3.02 to 3.55 Å", "Co": "3 Si (1 at 2.35 and 2 at 2.39 Å) and 6 Sc at 2.59 to 2.77 Å", "Si1": "1 Co at 2.35 Å and 8 Sc at 2.80 to 3.13 Å", "Si2": "2 Co at 2.39 Å (115° apart) and 7 Sc at 2.73 to 2.88 Å"}, "shortest_distances_of_other_pairs_Å": {"Si–Si": 3.71}, "lowest_mixture_of_other_formulas": [{"formula": "Sc5Si3", "space_group": "P6_3/mcm", "share_of_atoms": 0.533, "formation_energy_eV_per_atom": -0.81, "structure_is_from": "the Materials Project"}, {"formula": "ScCoSi", "space_group": "Pnma", "share_of_atoms": 0.4, "formation_energy_eV_per_atom": -0.785, "structure_is_from": "the Materials Project"}, {"formula": "ScCo", "space_group": "Pm-3m", "share_of_atoms": 0.067, "formation_energy_eV_per_atom": -0.295, "structure_is_from": "the Materials Project"}], "energy_above_that_mixture_meV_per_atom": 62}, "notes_on_the_results": {"notes": ["The magnetic order is undecided, since the lowest states are too close to rank with confidence."]}, "run_times": {"relaxation_and_ground_state": ["The learned potential PET-OMat, first guess at the structure, which DFT may not use (24 atoms): 15 s on 4 vCPUs (AMD EPYC).", "r²SCAN single point, 2 runs (24 atoms, spin-polarised): 54 s (24 k-points) and 5.6 min (224 k-points) on 4 vCPUs (Intel Xeon).", "r²SCAN single point, 4 runs (spin-polarised): from 22 s (24 atoms, 108 k-points, light settings) to 57 s (48 atoms, 54 k-points, light settings) on 16 vCPUs (AMD EPYC), summing to 2.9 min.", "r²SCAN relaxation (24 atoms, 90 k-points, spin-polarised, 8 steps): 79 s on 16 vCPUs (AMD EPYC).", "r²SCAN single point, 10 runs (light settings): from 18 s (24 atoms, 108 k-points) to 4.4 min (48 atoms, 56 k-points, spin-polarised) on 4 vCPUs (Intel Xeon), summing to 21 min.", "r²SCAN single point, 2 runs (48 atoms, spin-polarised): 55 s (72 k-points, light settings) and 96 s (112 k-points) on 16 vCPUs (AMD EPYC 9R45).", "r²SCAN single point with band energies (24 atoms, 224 k-points, bands at 117 k-points, spin-polarised): 65 s on 16 vCPUs (AMD EPYC).", "Together these used 3.9 vCPU-hours."]}}